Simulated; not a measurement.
{"formula": "BaSnS2", "space_group": "P2_1/c", "property": "relaxed structure and ground state", "method": {"name": "r²SCAN", "program": "dft", "spin_orbit_shift_from": {"band gap": "r²SCAN+SOC", "formation energy": "r²SCAN+SOC"}, "in_general": "The crystal is relaxed with density functional theory in a plane-wave PAW code, using r²SCAN, a meta-GGA functional, with spin. DFT starts from a learned potential's guess (PET-MAD or PET-OMat) where that lies near the starting structure, and from the starting structure too where the guess goes far. A few collinear magnetic orders are tried wherever a moment survives, and the relaxation keeps the starting symmetry unless such an order lowers it. All this is at 0 K, for perfectly ordered crystals, without zero-point energy, spin–orbit coupling, a Hubbard U or long-range dispersion forces."}, "structure": {"cell": {"a": 6.141, "b": 12.322, "c": 6.311, "beta": 96.35}, "sites": [["Ba", "4e", 0.0571, 0.1207, 0.2574], ["Sn", "4e", 0.461, 0.6319, 0.7074], ["S", "4e", 0.124, 0.1241, 0.7633], ["S", "4e", 0.4308, 0.6634, 0.1119]], "relaxed_in": "r²SCAN", "starting_structure": "a measured one from the Crystallography Open Database", "before_relaxation": {"space_group": "P2_1/c", "cell": {"a": 6.085, "b": 12.14, "c": 6.236, "beta": 97.06}, "sites": [["Ba", "4e", 0.0567, 0.1204, 0.2589], ["Sn", "4e", 0.4588, 0.6307, 0.6982], ["S", "4e", 0.1249, 0.1239, 0.7668], ["S", "4e", 0.4301, 0.6619, 0.1084]]}}, "values": {"volume_Å3_per_atom": 29.66, "density_g_per_cm3": 4.48, "formation_energy_eV_per_atom": -1.506, "cohesive_energy_eV_per_atom": 4.31, "band_gap_eV": 1.99, "least_direct_gap_eV": 2.08, "formation_energy_with_spin_orbit_eV_per_atom": -1.502, "band_gap_with_spin_orbit_eV": 1.98, "magnetic_order": "none"}, "measured": ["Measured at an unlisted temperature: a = 6.085 Å, b = 12.140 Å, c = 6.236 Å and β = 97.06° (Iglesias and Steinfink, Acta Crystallographica B 29, 1480, 1973; COD 2106986). The relaxed volume is 3.8% larger. In the measured cell, the relaxed fractional coordinates put every atom within 0.06 Å of its measured place."], "notes_on_the_results": {"notes": ["Relaxed BaSnS₂: space group P2_1/c, 16 atoms in the primitive cell, 29.66 Å³ per atom, 4.48 g/cm³", "Neighbours: Ba has 6 S at 3.17 to 3.24 Å. Sn has 3 S (1 at 2.54, 1 at 2.60 and 1 at 2.61 Å) [SnS₃ trigonal pyramid]. S1 has 1 Sn at 2.54 Å and 4 Ba (2 at 3.17, 1 at 3.19 and 1 at 3.21 Å). S2 has 2 Sn at 2.60 and 2.61 Å (111° apart) and 2 Ba at 3.20 and 3.24 Å.", "Formation energy: −1.506 eV per atom, from bcc Ba (space group Im-3m), grey Sn (space group Fd-3m) and orthorhombic S₈ (space group Fddd).", "Magnetism: no moments survive from a start with parallel spins.", "Band gap (r²SCAN): 1.99 eV, indirect, from a point near k = (0.47, 0, −0.36) to the zone-boundary point k = (0.5, 0, 0). The least direct gap is 2.08 eV, at the zone-boundary point k = (0.5, 0, 0). Here k is in the reciprocal axes of the conventional cell.", "Band gap in r²SCAN, with spin–orbit coupling: 1.98 eV, against 1.99 eV without it. With it the least direct gap is 2.06 eV.", "In r²SCAN the coupling raises the formation energy by 0.004 eV per atom, to −1.502."]}, "run_times": {"this_calculation": ["r²SCAN single point, 2 runs (16 atoms): 7 s (16 k-points) and 15 s (18 k-points, spin-polarised) on 4 vCPUs (AMD EPYC).", "r²SCAN single point (16 atoms, 84 k-points): 6 s on 16 vCPUs (AMD EPYC).", "r²SCAN relaxation (16 atoms, 18 k-points, 7 steps): 12 s on 16 vCPUs (Intel Xeon).", "r²SCAN single point with band energies, 2 runs (16 atoms, 18 k-points): 9 s (bands at 28 k-points) and 10 s (bands at 64 k-points) on 16 vCPUs.", "r²SCAN single point with band energies (16 atoms, 18 k-points, bands at 11 k-points): 10 s on 4 vCPUs (AMD EPYC).", "r²SCAN+SOC single point with band energies (16 atoms, 16 k-points, bands at 13 k-points): 15 s on 16 vCPUs (Intel Xeon).", "Together these used 16 vCPU-minutes."]}}